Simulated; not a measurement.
{"formula": "CuTi6N4", "space_group": "Cmcm", "property": "relaxed structure and formation energy", "method": {"name": "r²SCAN", "program": "dft", "known_error": "On compounds other than oxides and halides in our tests, it missed measured formation enthalpies by 0.06 eV per atom and volumes by 1.6% on average. Its competing phases and elements may have used any of our builds. Put on one zero, their energies agreed within 0.13 meV per atom in nine of ten, but about one magnetic run in fifty ended in another state."}, "notes": ["A learned potential took the relaxation's first steps, and DFT finished it. No distortion of lower symmetry was looked for, except any that an order of spins or orbitals brings, so the crystal may be unstable against one.", "The hull is built from a list of measured and predicted phases of these elements, in the same method. Most of those were relaxed by a learned potential and then loosely by DFT, which in a few left the potential's cell as it was.", "In our tests the cohesive energies of 22 transition metals missed by 0.4 eV per atom on average, and a compound carries its elements' errors in proportion.", "The states at the Fermi level are averaged over about 0.1 eV.", "A label such as Ti1 counts that element's sites, in the structure's order.", "The formation energy is relative to fcc Cu, ω-Ti (lower in r²SCAN than its usual form) and N₂ molecules.", "Our list of phases has no other structure of this formula, so none was compared."], "values": {"formation_energy_eV_per_atom": -1.519, "energy_above_hull_meV_per_atom": 7, "cohesive_energy_eV_per_atom": 6.17, "band_gap_eV": 0.0, "states_at_fermi_level_per_eV_per_atom": 0.44, "unenhanced_sommerfeld_coefficient_mJ_per_K2_per_mol_of_atoms": 1.03, "density_g_per_cm3": 5.55, "volume_Å3_per_atom": 11.07, "magnetic_order": "none", "dimensions_of_bonding": 3, "is_polar": false, "nearest_neighbours_Å": {"Ti–N": 2.02, "Cu–Ti": 2.48}, "neighbours": {"Cu": "9 Ti (6 at 2.48 to 2.52 and 3 at 2.95 to 3.11 Å) and 2 Cu at 3.04 Å", "Ti1": "6 N (2 at 2.13 and 4 at 2.16 Å) and 12 Ti at 2.84 to 3.08 Å [TiN₆ octahedron]", "Ti2": "2 N at 2.10 Å (149° apart), 3 Cu (2 at 2.48 and 1 at 3.11 Å) and 10 Ti (4 at 2.88, 2 at 3.04 and 4 at 3.19 Å)", "Ti3": "5 N (1 at 2.07, 2 at 2.12 and 2 at 2.17 Å), 12 Ti at 2.86 to 3.19 Å and 1 Cu at 2.95 Å", "Ti4": "3 N (1 at 2.02 and 2 at 2.05 Å), 2 Cu at 2.52 Å and 10 Ti at 2.84 to 3.16 Å", "N1 and N2": "6 Ti at 2.02 to 2.17 Å"}, "lowest_mixture_of_other_formulas": [{"formula": "Ti6N5", "space_group": "C2/m", "share_of_atoms": 0.518, "formation_energy_eV_per_atom": -1.854, "structure_is_from": "Alexandria"}, {"formula": "Ti4CuN2", "space_group": "Cmcm", "share_of_atoms": 0.448, "formation_energy_eV_per_atom": -1.253, "structure_is_from": "Alexandria"}, {"formula": "TiCu4", "space_group": "Pnma", "share_of_atoms": 0.034, "formation_energy_eV_per_atom": -0.091, "structure_is_from": "the Materials Project"}], "energy_above_that_mixture_meV_per_atom": 7}, "structure": {"cell": {"a": 3.043, "b": 10.146, "c": 15.778}, "sites": [["Cu", "4c", 0, 0.1592, 0.25], ["Ti", "4a", 0, 0, 0], ["Ti", "4c", 0, 0.8527, 0.25], ["Ti", "8f", 0, 0.2774, 0.0792], ["Ti", "8f", 0, 0.4636, 0.6499], ["N", "8f", 0, 0.0924, 0.6216], ["N", "8f", 0, 0.3624, 0.5398]], "relaxed_in": "r²SCAN", "before_relaxation": {"source": "a calculated one from the Alexandria database", "space_group": "Cmcm", "cell": {"a": 3.058, "b": 10.199, "c": 15.886}, "sites": [["Cu", "4c", 0, 0.1589, 0.25], ["Ti", "4a", 0, 0, 0], ["Ti", "4c", 0, 0.8532, 0.25], ["Ti", "8f", 0, 0.2778, 0.0785], ["Ti", "8f", 0, 0.4645, 0.6492], ["N", "8f", 0, 0.0929, 0.6218], ["N", "8f", 0, 0.3623, 0.5399]]}}, "notes_on_the_results": {"notes": ["Through its 2 to 6 N, each Ti shares edges with 0 to 12 Ti, and corners with 6 to 10 Ti (Ti–N–Ti 88 to 179°). That count leaves out Cu.", "The relaxed crystal is itself among the listed phases, one from Alexandria.", "No lower state came from starting with parallel spins."]}, "run_times": {"relaxation_and_ground_state": ["The learned potential PET-MAD, first guess at the structure, which DFT may not use (22 atoms): 15 s on 4 vCPUs (AMD EPYC).", "r²SCAN single point, 2 runs (22 atoms): 22 s (48 k-points, spin-polarised) and 26 s (160 k-points, light settings) on 4 vCPUs (AMD EPYC).", "r²SCAN single point, 3 runs (22 atoms): from 15 s (160 k-points, spin-polarised, light settings) to 20 s (384 k-points) on 16 vCPUs (AMD EPYC), summing to 52 s.", "r²SCAN relaxation (22 atoms, 160 k-points, 5 steps): 17 s on 16 vCPUs (AMD EPYC).", "r²SCAN single point with band energies (22 atoms, 216 k-points, bands at 188 k-points): 29 s on 16 vCPUs (AMD EPYC).", "Together these used 30 vCPU-minutes."]}}